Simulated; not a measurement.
{"formula": "HfNbSe4", "space_group": "P2/m", "property": "optical response and colour of a metal", "method": {"name": "r²SCAN+rVV10", "program": "dft", "known_error": "In our tests on 21 metals, its reflectance near 633 nm missed the measured one by 4 percentage points in the median, but by 19 to 28 in copper, TiN and AuAl₂, and in an earlier test by 38 in VN."}, "notes": ["The spectrum is that of independent particles, without local fields or spin–orbit coupling. The free electrons' damping isn't calculated, but taken as 0.1 eV. The transitions between bands are smeared by 0.1 eV, and their lifetimes, which would smooth peaks and dips, are left out.", "A reflectance is a flat surface's at normal incidence, and the colour is that of its mirror reflection in daylight. They and ε are means over polarisations. The film is free-standing and has that mean ε, and the sunlight is AM1.5G. The sphere is far smaller than the wavelength, and a value for a range is a mean over photon energy. The dip is the lowest clear local minimum from 390 to 750 nm, and its place is only rough.", "Local fields would change ε most for light polarised perpendicular to its layers.", "The lowest plasmon is taken as the first energy at which ε₁ rises through zero with an ε₂ under 2, or under 5 if that zero is sharp. The strongest peak of energy loss can lie far higher. Over 8 eV ε₁ often grazes zero, so the plasmon can be many eV wide, and another zero could have counted. Its energy hasn't been tested against measurement."], "structure": {"cell": {"a": 6.281, "b": 3.606, "c": 6.705, "beta": 107.61}, "sites": [["Hf", "1a", 0, 0, 0], ["Nb", "1e", 0.5, 0.5, 0], ["Se", "2m", 0.2561, 0, 0.7494], ["Se", "2n", 0.254, 0.5, 0.2524]], "relaxed_in": "r²SCAN+rVV10", "starting_structure": "a calculated one from the Alexandria database"}, "values": {"unscreened_plasma_energy_of_free_electrons_eV": 3.24, "least_unscreened_plasma_energy_over_polarisations_eV": 1.11, "polarisation_of_plasmon_and_onset": "in the direction in which the crystal conducts best", "lowest_plasmon_eV": 19.77, "interband_onset_eV": null, "reflectance_percent": {"450 nm": 24, "550 nm": 29, "633 nm": 40, "650 nm": 41}, "permittivity_at_633_nm": {"ε1": 1.6, "ε2": 6.8}, "dip_in_reflectance": {"wavelength_nm": 420, "reflectance_percent": 22}, "interband_ε2": {"0.5 eV": 3.3, "0.75 eV": 6.2, "1 eV": 6.3, "1.25 eV": 9.1, "1.5 eV": 12, "2 eV": 6.3, "3 eV": 3.6, "5 eV": 8.7}, "colour_CIELAB": {"L*": 62, "a*": 7, "b*": 10, "C*": 12}, "sunlight_absorbed_by_an_opaque_piece_percent": 63, "daylight_through_a_10_nm_film_percent": 58, "width_of_hyperbolic_range_eV": 0.41, "absorption_of_a_small_sphere_in_water_um2_per_um3": {"400 to 700 nm": 18, "700 to 1350 nm": 6.7}, "mean_interband_ε2_from_800_to_2500_nm": 7.3}, "ground_state": {"method": "r²SCAN+rVV10", "program": "dft", "energy_above_hull_meV_per_atom": 72, "magnetic_order": "none"}, "notes_on_the_results": {"notes": ["The free electrons' plasma energy is 3.24 eV (4.1 along b, 3.7 along a and 1.1 perpendicular to the ab plane). The plasmon is given for light polarised in the direction in which the crystal conducts best. That polarisation's ε₁ first rises through zero at 1.08 eV, but with an ε₂ of 7.7 that is too damped to count as a plasmon. The lowest zero that is sharp, or has little loss, is the plasmon at 19.77 eV.", "Up to 8 eV, the mean ε₂ of the transitions between bands has local peaks of 12 at 1.6 eV and 9.3 at 5.7 eV. For light polarised in the direction in which the crystal conducts best, the ε₂ of the transitions between bands is already over 1 at 0.3 eV, the lowest energy that is looked at, so no onset is given. A clear window, in which it stays under 1 just above the plasmon, is looked for only where the plasmon lies under 5 eV.", "At 633 nm, by axis, ε is −4.4 + 7.2i along a, 0.94 + 8.9i along b and 8.4 + 4.4i perpendicular to the ab plane. Depending on the polarisation, the reflectance runs from 27 to 54%, a contrast of 27 points.", "Between 0.5 and 5 eV, a small sphere of it in water absorbs with its most prominent peak at 2.12 eV, where its cross-section for each volume is 22 μm² per μm³ and ε is −1.9 + 5.2i for the polarisation that absorbs most. By 5 eV that cross-section has risen further, to 35. The sphere's plasmon needs ε₁ near −3.5 and a small ε₂.", "From 0.43 eV to 0.84 eV the crystal is hyperbolic: ε₁ is negative for one polarisation and positive for another, and in both larger in size than ε₂. The loss matters least at 0.52 eV, where ε is −46 + 15i along b and 4.9 + 1.5i perpendicular to the ab plane. Its lower end is set by the positive ε₁, and just beyond it ε is 2.7 + 2.7i perpendicular to the ab plane. Its upper end is set by the negative ε₁, and just beyond it ε is −9.3 + 9.4i along b."]}, "run_times": {"this_property": ["r²SCAN+rVV10 single point with independent-particle optics (6 atoms, 384 k-points, 192-point k-mesh for the optics, 104 bands, k·p interpolation between the k-points): 1.8 min on 4 vCPUs (Intel Xeon)."]}}